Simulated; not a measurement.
{"formula": "HfPtAl5", "space_group": "P4/mmm", "property": "electric field gradients and quadrupole couplings", "method": {"name": "r²SCAN", "program": "dft", "known_error": "These runs use's own PAW data, which differ from the ground state's."}, "notes": ["The gradients are for atoms at rest. Vzz is the tensor's principal value of largest size. A coupling is the size of eQVzz/h, for the isotope's tabulated quadrupole moment Q (Stone, IAEA, INDC(NDS)-0833, 2021). A site's number counts its element's sites in the structure's order.", "Spin–orbit coupling is left out, which can move the gradients at and beside Hf and Pt. In our tests it moved some heavy elements' by next to nothing, and Bi's in Bi₂Se₃ by over half.", "We haven't compared a gradient at Pt with measurement, so the known error doesn't cover it."], "caution": "Some of these results are doubtful; see the notes after them.", "structure": {"cell": {"a": 4.204, "c": 6.738}, "sites": [["Hf", "1a", 0, 0, 0], ["Pt", "1b", 0, 0, 0.5], ["Al", "1c", 0.5, 0.5, 0], ["Al", "4i", 0, 0.5, 0.2902]], "relaxed_in": "r²SCAN", "starting_structure": "a calculated one from the Alexandria database"}, "values": {"sites": {"Hf": {"Vzz_1e21_V_per_m2": -3.48, "asymmetry": 0.0, "isotope": "177Hf", "quadrupole_coupling_size_MHz": 284, "highest_NQR_line_MHz": 60.8}, "Pt": {"Vzz_1e21_V_per_m2": 10.8, "asymmetry": 0.0, "Vzz_axis": "along c"}, "Al1": {"Vzz_1e21_V_per_m2": 1.16, "asymmetry": 0.0, "isotope": "27Al", "quadrupole_coupling_size_MHz": 4.13, "highest_NQR_line_MHz": 1.24}, "Al2": {"Vzz_1e21_V_per_m2": 4.09, "asymmetry": 0.3, "isotope": "27Al", "quadrupole_coupling_size_MHz": 14.5, "highest_NQR_line_MHz": 4.27}}}, "ground_state": {"method": "r²SCAN", "program": "dft", "energy_above_hull_meV_per_atom": 66, "magnetic_order": "none"}, "notes_on_the_results": {"notes": ["By Löwdin's projections in the DFT code, Pt's d orbitals hold 9.02 electrons, and dxy + dx²−y² − (dxz + dyz)/2 − dz² is −0.01, with z along the axis of Vzz. These counts move charge from anions to cations, so they compare only between sites with like neighbours, and to about 0.03 electron. A positive imbalance makes Vzz more positive, but uneven p orbitals, which aren't counted, often outweigh it.", "The gradient at Pt is what is left of large parts that cancel.", "At Hf, Al1 and Al2, a coarser mesh of k-points may change the gradient by up to a quarter, or by 0.04 × 10²¹ V/m² where it is small."]}, "run_times": {"this_property": ["r²SCAN single point with electric field gradients (7 atoms, 3,200 k-points): 15 s on 4 vCPUs (Intel Xeon).", "r²SCAN single point with electric field gradients on a coarser k-mesh as a check (7 atoms, 1,536 k-points): 15 s on 4 vCPUs (Intel Xeon).", "r²SCAN single point (7 atoms, 720 k-points): 7 s on 4 vCPUs (AMD EPYC).", "Together these used 2.5 vCPU-minutes."]}}